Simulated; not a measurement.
{"formula": "TiCoSb", "space_group": "F-43m", "property": "relaxed structure and ground state", "method": {"name": "r²SCAN+D4", "program": "dft", "in_general": "The crystal is relaxed with density functional theory in a plane-wave PAW code, using r²SCAN+D4, with spin. That is r²SCAN, a meta-GGA functional, with the D4 correction for dispersion forces. DFT starts from a learned potential's guess (PET-MAD or PET-OMat) where that lies near the starting structure, and from the starting structure too where the guess goes far. A few collinear magnetic orders are tried wherever a moment survives, and the relaxation keeps the starting symmetry unless such an order lowers it. All this is at 0 K, for perfectly ordered crystals, without zero-point energy, spin–orbit coupling or a Hubbard U. D4 adds an attraction between pairs of atoms, whose strength goes by their elements, their numbers of neighbours and their estimated charges, and a term for triples. For many elements the pairs' strength can change abruptly with the number of neighbours, which put steps of up to 40 meV per atom in the energies of their measured crystals as we scaled the cells. Such steps turned up with Be, Na, Mg, K, Ca, Cr, Mn, Fe, Co, Ni, Rb, Sr, Tc, Ru, Pd, In, Sn, Cs, Ba, Eu, Re, Os, Tl and Pb, though seldom with some of them. Smaller ones, of up to about 7 meV per atom, also turned up with some of the other elements, most often Mo and W.", "caveats": ["r²SCAN puts the magnetic metals Cr, Fe and Co too low in energy beside many of their compounds, so one that has been made can seem unstable, most of all where that element is among its competing phases. In our tests, the formation energies of CoSb, Co₂P, Zr₂Co, HfCo₂, FeGe, FeSi and Cr₃Si lay about 0.1 to 0.2 eV per atom above measured ones, but those of Pt's alloys with Cr or Fe (CrPt₃, FePt, FePt₃ and Fe₃Pt) lay about as far below."]}, "notes": ["r²SCAN puts the magnetic metals Cr, Fe and Co too low in energy beside many of their compounds, so one that has been made can seem unstable, most of all where that element is among its competing phases. In our tests, the formation energies of CoSb, Co₂P, Zr₂Co, HfCo₂, FeGe, FeSi and Cr₃Si lay about 0.1 to 0.2 eV per atom above measured ones, but those of Pt's alloys with Cr or Fe (CrPt₃, FePt, FePt₃ and Fe₃Pt) lay about as far below.", "The dispersion term of r²SCAN+D4 can change abruptly with an atom's number of neighbours. As we scaled measured crystals' cells, this put steps of up to 9 meV per atom in the energies of some with Co. We didn't check this crystal or its elements' references for such a step. One could make its cell and energy wrong."], "values": {"volume_Å3_per_atom": 16.58, "density_g_per_cm3": 7.63, "formation_energy_eV_per_atom": -0.673, "band_gap_eV": 1.21, "least_direct_gap_eV": 1.95, "magnetic_order": "none"}, "structure": {"cell": {"a": 5.838}, "sites": [["Ti", "4a", 0, 0, 0], ["Co", "4c", 0.25, 0.25, 0.25], ["Sb", "4b", 0.5, 0.5, 0.5]], "relaxed_in": "r²SCAN+D4", "starting_structure": "a calculated one from the Materials Project", "before_relaxation": {"space_group": "F-43m", "cell": {"a": 5.857}, "sites": [["Ti", "4a", 0, 0, 0], ["Co", "4c", 0.25, 0.25, 0.25], ["Sb", "4b", 0.5, 0.5, 0.5]]}}, "notes_on_the_results": {"notes": ["Relaxed TiCoSb: space group F-43m, 3 atoms in the primitive cell, 16.58 Å³ per atom, 7.63 g/cm³", "Neighbours: Ti has 4 Co at 2.53 Å and 6 Sb at 2.92 Å. Co has 4 Sb at 2.53 Å and 4 Ti at 2.53 Å. Sb has 4 Co at 2.53 Å and 6 Ti at 2.92 Å.", "Formation energy: −0.673 eV per atom, from ω-Ti (space group P6/mmm; r²SCAN+D4 puts this form 18 meV per atom lower than hcp Ti), ferromagnetic fcc Co (space group Fm-3m; r²SCAN+D4 puts this form 26 meV per atom lower than hcp Co) and rhombohedral Sb (space group R-3m).", "Magnetism: no moments survive from a start with parallel spins.", "Band gap (r²SCAN+D4): 1.21 eV, indirect, from Γ to X. The least direct gap is 1.95 eV, at a point near k = (0.21, 0.21, 0). Here k is in the reciprocal axes of the conventional cell."]}, "run_times": {"this_calculation": ["r²SCAN+D4 single point, 2 runs (3 atoms): 4 s (9×9×9 k-mesh) and 5 s (6×6×6 k-mesh, spin-polarised) on 4 vCPUs (AMD EPYC).", "r²SCAN+D4 relaxation (3 atoms, 6×6×6 k-mesh, 4 steps): 5 s on 4 vCPUs (AMD EPYC).", "r²SCAN+D4 single point with band energies, 2 runs (3 atoms, 6×6×6 k-mesh): 4 s (bands at 46 k-points) and 4 s (bands at 15 k-points) on 4 vCPUs (AMD EPYC).", "Together these used 88 vCPU-seconds."]}}